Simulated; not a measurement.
{"material": "amorphous La₀.₉Sc₀.₁O₁.₅ on Si", "family": "amorphous insulators on silicon, germanium and other cubic channels", "design": {"channel": "Si", "host": "La", "guest": "Sc", "share": 0.1, "nitrogen": 0}, "what": "one cell of amorphous La₀.₉Sc₀.₁O₁.₅", "formula": "La34Sc4O57", "method": "Quenched from the melt with the learned potential PET-MAD, which also gave the vibrations, and relaxed with its cell in r²SCAN (our DFT code). The gap with vibrations is from one snapshot, so its difference from the gap at rest is noisy. A gap is at Γ. It passes over one filled level for every 20 anions, and up to as many empty ones that are spread over fewer than ten atoms. The optical permittivity is from r²SCAN in VASP.", "check_against_measurements": {"summary": "This method failed its check, against internal photoemission from one group on 12 channels and photoemission from seven groups on silicon. Between channels, a change in the insulator's conduction edge over the channel's valence edge was 0.68 eV off (root mean square), where 0.5 was allowed and predicting no change gives 0.70. A change of insulator was 0.69 eV off for electrons, against 0.64, and 0.87 for holes, against 0.92. Without silica, both were about twice as far off as predicting no change. Against internal photoemission, the conduction edges of insulators other than silica lay 0.5 eV too low on silicon, on average, and 0.5 eV too high on germanium. Barriers for holes were 0.7 eV too high on average, and Al₂O₃'s and HfO₂'s on silicon 0.9 to 2.3 eV too high. Nine of the alloy channels weren't compared, SiGe among them. The channel's gap, which the barrier for electrons subtracts, is unchecked, as are the density, the permittivity and the bonds.", "properties": {}}, "caveats": ["By our own rule, a cell is partly crystallised if its cations' strongest Bragg peak is over half a perfect crystal's. Glassy ones have 0.15 to 0.4 of it, and some lie between.", "The hybrid's gaps of these glasses can miss those of real films by about 2 eV either way. Silica's is 9.9 eV against a measured 8.9 (Afanas'ev and Stesmans, 2000)."], "quench_ps": 13.8, "partly_crystallised": false, "density_g_cm3": 5.941, "optical_permittivity_zz": 4.243, "gap_ev": {"r2scan": 3.51, "hse06": 4.499, "dielectric_dependent_pbe0": 5.119, "dielectric_dependent_pbe0_with_vibrations": 4.836}, "cations": {"La": {"anions_around": 6.353, "median_bond_angstrom": 2.449}, "Sc": {"anions_around": 5.5, "median_bond_angstrom": 2.08}}, "largest_force_left_ev_angstrom": 0.027, "structure_from_learned_potential": {"lattice_angstrom": [[11.693, 0.0, 0.0], [0.0, 11.693, 0.0], [0.0, 0.0, 11.693]], "sites_fractional": [["O", 0.9761, 0.1026, 0.1733], ["La", 0.9835, 0.6663, 0.9347], ["Sc", 0.9281, 0.7702, 0.5532], ["O", 0.8879, 0.1199, 0.419], ["La", 0.5648, 0.0455, 0.5727], ["La", 0.4031, 0.9028, 0.8106], ["O", 0.1821, 0.6493, 0.8481], ["O", 0.1982, 0.3213, 0.6929], ["O", 0.9833, 0.3988, 0.8471], ["O", 0.9771, 0.3631, 0.1603], ["La", 0.993, 0.2754, 0.6765], ["O", 0.3472, 0.5271, 0.6454], ["La", 0.8917, 0.5177, 0.495], ["O", 0.0578, 0.8521, 0.9813], ["La", 0.1035, 0.7156, 0.332], ["La", 0.6634, 0.714, 0.0237], ["La", 0.5487, 0.6156, 0.6015], ["O", 0.7762, 0.6829, 0.5954], ["La", 0.341, 0.1782, 0.338], ["O", 0.5843, 0.4205, 0.5941], ["La", 0.7254, 0.8073, 0.7438], ["La", 0.1746, 0.4598, 0.1661], ["O", 0.0325, 0.0835, 0.6468], ["O", 0.3044, 0.841, 0.2033], ["O", 0.8981, 0.8845, 0.6864], ["O", 0.0491, 0.6488, 0.5729], ["O", 0.0279, 0.3573, 0.5052], ["O", 0.8274, 0.7845, 0.9087], ["Sc", 0.6951, 0.2795, 0.6222], ["O", 0.3895, 0.3775, 0.8737], ["La", 0.2319, 0.7035, 0.6532], ["O", 0.8312, 0.5554, 0.9973], ["O", 0.5575, 0.773, 0.1974], ["O", 0.5877, 0.9577, 0.7513], ["O", 0.7968, 0.1467, 0.6717], ["O", 0.3122, 0.9656, 0.9772], ["O", 0.745, 0.5084, 0.3549], ["O", 0.5656, 0.2016, 0.7089], ["La", 0.485, 0.9609, 0.1033], ["La", 0.8779, 0.5406, 0.1974], ["La", 0.3094, 0.1889, 0.9603], ["La", 0.4411, 0.6011, 0.2104], ["O", 0.1989, 0.3217, 0.3153], ["O", 0.1736, 0.3342, 0.0078], ["O", 0.3812, 0.3227, 0.4707], ["La", 0.4064, 0.8503, 0.3736], ["O", 0.6328, 0.6193, 0.8078], ["La", 0.6836, 0.1043, 0.8743], ["La", 0.7173, 0.7735, 0.3413], ["O", 0.1195, 0.1134, 0.9487], ["O", 0.4604, 0.4027, 0.229], ["O", 0.5625, 0.5356, 0.0399], ["O", 0.9957, 0.9118, 0.4773], ["O", 0.2682, 0.5801, 0.3209], ["O", 0.879, 0.0659, 0.9266], ["La", 0.2402, 0.7588, 0.0278], ["La", 0.5675, 0.3295, 0.0691], ["O", 0.4295, 0.741, 0.7042], ["O", 0.808, 0.9425, 0.2679], ["O", 0.2362, 0.8072, 0.4712], ["La", 0.7711, 0.4593, 0.8417], ["O", 0.0331, 0.5179, 0.3351], ["O", 0.667, 0.9407, 0.0196], ["O", 0.73, 0.2965, 0.9382], ["Sc", 0.968, 0.987, 0.3248], ["La", 0.4091, 0.3296, 0.6691], ["La", 0.1852, 0.4432, 0.8462], ["O", 0.7994, 0.727, 0.1621], ["Sc", 0.8728, 0.0272, 0.5717], ["O", 0.2164, 0.8997, 0.7206], ["O", 0.823, 0.3934, 0.6506], ["O", 0.6714, 0.277, 0.227], ["La", 0.8674, 0.9188, 0.0749], ["O", 0.3147, 0.5766, 0.0559], ["La", 0.9714, 0.242, 0.0045], ["O", 0.5165, 0.0212, 0.3], ["La", 0.7056, 0.1047, 0.3129], ["O", 0.0438, 0.8728, 0.2237], ["O", 0.5247, 0.6929, 0.4233], ["O", 0.321, 0.1363, 0.1483], ["O", 0.147, 0.0792, 0.3475], ["La", 0.4429, 0.5805, 0.8831], ["La", 0.013, 0.2554, 0.326], ["La", 0.5858, 0.3859, 0.3798], ["La", 0.1608, 0.0091, 0.1347], ["O", 0.3763, 0.0262, 0.5012], ["La", 0.2147, 0.4455, 0.4698], ["O", 0.5145, 0.144, 0.9894], ["O", 0.7216, 0.9437, 0.5102], ["O", 0.0668, 0.6271, 0.1097], ["O", 0.9008, 0.7071, 0.3918], ["La", 0.1782, 0.9939, 0.5377], ["O", 0.6407, 0.2121, 0.4725], ["La", 0.0402, 0.9766, 0.8237], ["O", 0.4461, 0.7698, 0.9571]]}, "structure_after_r2scan": {"lattice_angstrom": [[11.428, 0.042, -0.016], [0.042, 11.882, 0.152], [-0.016, 0.152, 11.971]], "sites_fractional": [["O", 0.9743, 0.1023, 0.173], ["La", 0.9875, 0.6774, 0.94], ["Sc", 0.9262, 0.7698, 0.5549], ["O", 0.889, 0.1167, 0.4191], ["La", 0.5584, 0.0515, 0.5821], ["La", 0.399, 0.8932, 0.8127], ["O", 0.1864, 0.6458, 0.8494], ["O", 0.1948, 0.3274, 0.6943], ["O", 0.98, 0.3809, 0.8438], ["O", 0.9764, 0.3634, 0.1577], ["La", 0.9945, 0.2726, 0.6705], ["O", 0.3422, 0.531, 0.6171], ["La", 0.8894, 0.5203, 0.4938], ["O", 0.0628, 0.8587, 0.9849], ["La", 0.1014, 0.7146, 0.3244], ["La", 0.6666, 0.7154, 0.0229], ["La", 0.5505, 0.6162, 0.6001], ["O", 0.7691, 0.6899, 0.5915], ["La", 0.3379, 0.1749, 0.3355], ["O", 0.5837, 0.4225, 0.5882], ["La", 0.7223, 0.8059, 0.7443], ["La", 0.1778, 0.4573, 0.1621], ["O", 0.0349, 0.0816, 0.6461], ["O", 0.3028, 0.8442, 0.2002], ["O", 0.8966, 0.8826, 0.684], ["O", 0.0403, 0.642, 0.5842], ["O", 0.0234, 0.3552, 0.4978], ["O", 0.827, 0.7919, 0.9085], ["Sc", 0.6924, 0.2798, 0.6252], ["O", 0.3839, 0.3859, 0.8619], ["La", 0.2299, 0.6985, 0.6527], ["O", 0.8408, 0.5568, 0.9917], ["O", 0.5587, 0.7682, 0.1962], ["O", 0.5848, 0.9586, 0.7564], ["O", 0.7945, 0.1444, 0.671], ["O", 0.3195, 0.9684, 0.9756], ["O", 0.7383, 0.5209, 0.3516], ["O", 0.5602, 0.2075, 0.7145], ["La", 0.4864, 0.9647, 0.1044], ["La", 0.8758, 0.535, 0.1921], ["La", 0.3137, 0.1942, 0.9613], ["La", 0.4491, 0.5956, 0.2096], ["O", 0.1963, 0.3211, 0.3105], ["O", 0.1764, 0.3369, 0.0076], ["O", 0.3785, 0.3155, 0.4694], ["La", 0.4042, 0.8519, 0.372], ["O", 0.6397, 0.6154, 0.8078], ["La", 0.6812, 0.1064, 0.8762], ["La", 0.7182, 0.7668, 0.3365], ["O", 0.1217, 0.1164, 0.9428], ["O", 0.464, 0.3981, 0.2303], ["O", 0.5728, 0.5326, 0.0447], ["O", 0.9908, 0.9122, 0.4779], ["O", 0.2711, 0.5781, 0.3132], ["O", 0.8774, 0.0658, 0.9286], ["La", 0.247, 0.7574, 0.0343], ["La", 0.5833, 0.3277, 0.0807], ["O", 0.431, 0.7312, 0.7132], ["O", 0.8043, 0.9427, 0.2692], ["O", 0.2331, 0.8013, 0.4704], ["La", 0.779, 0.456, 0.8426], ["O", 0.0269, 0.5195, 0.3326], ["O", 0.6654, 0.9421, 0.0189], ["O", 0.7394, 0.2948, 0.9439], ["Sc", 0.9694, 0.9876, 0.3257], ["La", 0.4042, 0.3384, 0.664], ["La", 0.1763, 0.4422, 0.8448], ["O", 0.8064, 0.7256, 0.159], ["Sc", 0.8716, 0.0269, 0.5717], ["O", 0.2125, 0.8943, 0.7195], ["O", 0.8219, 0.3931, 0.6513], ["O", 0.6834, 0.2767, 0.2392], ["La", 0.8666, 0.9224, 0.079], ["O", 0.3215, 0.5755, 0.0597], ["La", 0.9682, 0.2406, 0.0056], ["O", 0.5095, 0.0223, 0.2948], ["La", 0.7012, 0.0989, 0.3257], ["O", 0.042, 0.8751, 0.2253], ["O", 0.5293, 0.7072, 0.4302], ["O", 0.3168, 0.1366, 0.1466], ["O", 0.1462, 0.0769, 0.3478], ["La", 0.4468, 0.5777, 0.8892], ["La", 0.0079, 0.2546, 0.3232], ["La", 0.5863, 0.3823, 0.3829], ["La", 0.1614, 0.009, 0.1307], ["O", 0.3754, 0.0209, 0.4986], ["La", 0.2137, 0.4452, 0.4591], ["O", 0.5215, 0.1546, 0.9996], ["O", 0.7136, 0.9582, 0.511], ["O", 0.0721, 0.6299, 0.1122], ["O", 0.9044, 0.7097, 0.3981], ["La", 0.1761, 0.9861, 0.5372], ["O", 0.639, 0.2136, 0.4793], ["La", 0.0382, 0.9802, 0.8244], ["O", 0.4492, 0.7643, 0.9586]]}, "run_times": ["r²SCAN and HSE06 on the channel's crystal in our DFT code (8 atoms): 26 s on 16 vCPUs (Intel Xeon).", "melt, quench and vibrations of the glass with PET-MAD, 6 runs (95 atoms): 1,626 to 1,825 s each on 4 vCPUs (AMD EPYC).", "r²SCAN relaxation of the glass in our DFT code, 6 runs (95 atoms): 167 to 710 s each on 16 vCPUs (AMD EPYC, Intel Xeon).", "levels of the glass in our DFT code, once with HSE06 and twice with dielectric-dependent PBE0, 6 runs (95 atoms): 281 to 521 s each on 16 vCPUs (AMD EPYC).", "melt and quench of the insulator on the channel with PET-MAD, 10 runs (204 atoms): 516 to 939 s each on 16 vCPUs (AMD EPYC, Intel Xeon).", "r²SCAN relaxation of the stack in our DFT code, 10 runs (204 atoms): 164 to 266 s each on 16 vCPUs (AMD EPYC, Intel Xeon)."]}